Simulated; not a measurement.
{"formula": "ZnIn2Se2S2", "space_group": "P1", "property": "point defect", "of": {"defect": "F on S's site", "site": ["S", "1a", 0.6189, 0.0925, 0.7507]}, "method": {"name": "HSE06 supercell at one k-point, with the atoms held where r²SCAN+rVV10 left them after a search in PBEsol, and corrected for its size", "program": "VASP 6.6.1, with our DFT code for the band gap and the permittivities, and pydefect 0.10.1 for the correction"}, "notes": ["Charges from +1 to −3 were calculated, in a supercell of 49 atoms whose images lie 10.5 Å apart. There, at one mean-value k-point, away from Γ, VASP relaxed 22 defect structures with PBEsol, and then, with r²SCAN+rVV10, the best at each charge that the defect held. A relaxation stops, often at its first step in the second functional, once it is predicted to gain under 4 meV more in the first or 8 meV in the second, and that gain is counted. One that runs out of steps may have up to 50 meV left. The size correction (after Kumagai and Oba) uses a static permittivity of 9.3 to 10.2 by axis. Of two sites it is on the one that is lowest at a charge of +1, by 0.02 eV in PBEsol. Its other charges were started only there, and on another site its levels may differ.", "Only the nearest neighbours are listed, so longer bonds may be left out.", "The remaining notes are on the crystal's structure and ground state.", "The gap in r²SCAN+rVV10 is typically 20 to 30% too narrow, by our tests."], "caution": "Some of these results are doubtful; see the notes after them.", "values": {"host_band_gap_eV": 2.18, "stable_charges": null, "transition_levels": [{"charges": "+1/-1", "above_valence_band_eV": null, "below_conduction_band_eV": null}]}, "structure": {"cell": {"a": 5.554, "b": 5.603, "c": 6.878, "alpha": 113.34, "beta": 113.83, "gamma": 89.97}, "sites": [["Zn", "1a", 0, 0, 0], ["In", "1a", 0.5019, 0.4864, 0.0034], ["In", "1a", 0.7421, 0.2404, 0.5018], ["Se", "1a", 0.1322, 0.6447, 0.7328], ["Se", "1a", 0.9236, 0.8591, 0.2698], ["S", "1a", 0.3499, 0.3689, 0.2528], ["S", "1a", 0.6189, 0.0925, 0.7507]], "relaxed_in": "r²SCAN+rVV10", "starting_structure": "a calculated one from the Open Quantum Materials Database"}, "ground_state": {"method": "r²SCAN+rVV10", "program": "our DFT code", "energy_above_hull_meV_per_atom": 18, "magnetic_order": "none"}, "notes_on_the_results": {"notes": ["VASP then ran HSE06 on four of the defect's structures and on the perfect cell, with the atoms held. Those are the states that were stable in r²SCAN or might become so, and the hybrid hasn't tested any other charge. The valence-band top is the perfect cell's highest level, moved by r²SCAN's step from its k-point to the true top, and the gap of 2.2 eV is HSE06's by our DFT code.", "As the Fermi level rises through the gap, the defect's charge seems to go from +1 to −1. (+1/−1) isn't settled: at a charge of 0, the study in r²SCAN, with self-interaction taken out, traps its electron, and the hybrid binds it less than that study does, and by under 0.6 eV if at all, on a structure from that study. Whatever that state's energy, the charges +1 and −1 cross 1.67 eV above the valence-band top and 0.51 eV below the conduction-band bottom, so the donor level is at least that deep. The charge of −1 may not be stable at all, since the state at a charge of 0 may lie lower.", "Counting from the valence-band top, the study from r²SCAN+rVV10's energies, in the same gap, has (+1/−1) at 1.50 eV.", "At a charge of +1, it has 2 In at 2.17 Å, where S had 1 Zn at 2.34 Å and 2 In at 2.48 Å (of which 1 Zn is now 3.31 Å away), and lies 0.8 Å off the site. At a charge of −1, it has 1 Zn at 1.95 Å and 1 In at 2.21 Å, where S had 1 Zn at 2.34 Å and 2 In at 2.48 Å (of which 1 In is now 3.15 Å away), and lies 1.1 Å off the site.", "These further numbers aren't settled. A state at a charge of 0 isn't counted, since a carrier is bound less than in r²SCAN with its self-interaction taken out. If it is counted, then by HSE06's own states, at +1, 0 and −1, the metastable (+1/0) lies 0.22 eV below the conduction-band bottom."], "on_the_method": {"known_error": "Twenty donors' levels were 0.13 eV from measured ones on average, but the eight deeper than 0.1 eV were 0.3 off and the worst 1.2."}}, "run_times": {"this_property": ["Our DFT code, r²SCAN single point (7 atoms, 4×4×4 k-mesh): 13 s on 4 vCPUs (AMD EPYC).", "Our DFT code, r²SCAN single point (7 atoms, 294 k-points): 16 s on 16 vCPUs (AMD EPYC).", "Our DFT code, r²SCAN single point with band energies (7 atoms, 4×4×4 k-mesh, bands at 202 k-points): 14 s on 16 vCPUs (AMD EPYC).", "Our DFT code, r²SCAN single point with band energies (7 atoms, 4×4×4 k-mesh, bands at 7 k-points): 12 s on 4 vCPUs (AMD EPYC).", "Our DFT code, HSE06 single point (7 atoms, 4×4×4 k-mesh): 50 s on 16 vCPUs (AMD EPYC).", "Our DFT code, r²SCAN single point with band energies (7 atoms, 150 k-points, bands at 4 k-points): 27 s on 4 vCPUs (Intel Xeon).", "Our DFT code, r²SCAN DFPT Γ-point phonons, permittivity and Born charges with their ground state (7 atoms, 96 k-points, 294-point k-mesh for the density and further k-points of its own for the field's response): 85 s on 16 vCPUs (AMD EPYC).", "pydefect, finite-size charge corrections, 32 runs: 2 to 4 s each on 4 vCPUs, summing to 73 s.", "Its runs, timed or not, include those on the perfect crystal, and the semilocal search for the defect's structures."]}}